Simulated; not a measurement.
{"formula": "FeNi2Ir", "space_group": "Pmmn", "property": "orbital make-up of the electronic states", "method": {"name": "r²SCAN, with Löwdin's projections of the states", "program": "our DFT code", "known_error": "In our tests on 61 crystals, our DFT code and VASP agreed within 0.05 eV on a centre and 1 point on a share nine times in ten, but another choice of orbitals often changes a share by 10 to 60% of itself, and typically moves a centre by 0.1 eV, or by 0.3 for an early metal's d and 0.7 for a metal's p."}, "notes": ["Our DFT code projects the states on free atoms' orbitals, made orthogonal by Löwdin's method, and our own script averages over energy, so counts and shares are approximate.", "A shell's centre is the mean energy of the middle 80% of its filled states, over all its element's atoms, and its marks are the means around their 10% and 90% points. Its count includes its share of the bonds, so a formally empty shell has one too.", "Energies are from the Fermi level, and states are counted down to −12 eV. A shell may have gaps between its marks, so its centre is a mean and needn't be a level. Weight in a distant band can pull a mark far out, and the centre too.", "Densities of states are of both spins, and are converged to about 5%, except beside narrow peaks and in dips. Those at the Fermi level are averaged over about 0.1 eV, so beside a steep edge they take in its tail.", "The rest of the states lies in shells that aren't named, such as most elements' outer s, or in no orbital, as between the atoms. Most metals' empty p shells aren't projected on, so their neighbours' counts and shares take in part of that weight.", "These states are calculated without spin–orbit coupling, which would split Ir 5d.", "The remaining notes are on the crystal's structure and ground state.", "r²SCAN puts the magnetic metals Cr, Fe and Co too low in energy beside many of their compounds, so one that has been made can seem unstable, most of all where that element is among its competing phases.", "The magnetic orders were compared without spin–orbit coupling, which is strong on Ir, and can change which is lowest.", "r²SCAN can give a metal moments that are too large, or that the real one lacks, and can choose the wrong order."], "structure": {"origin_choice": 2, "cell": {"a": 4.163, "b": 5.13, "c": 4.48}, "sites": [["Fe", "2a", 0.25, 0.25, 0.1696], ["Ni", "4e", 0.25, 0.0016, 0.6603], ["Ir", "2b", 0.25, 0.75, 0.1684]], "relaxed_in": "r²SCAN", "starting_structure": "a calculated one from the Alexandria database"}, "values": {"filled_shells": {"Fe 3d": {"electrons_per_atom": 6.6, "centre_eV": -3.3, "lower_mark_eV": -5.4, "upper_mark_eV": -0.8}, "Ni 3d": {"electrons_per_atom": 8.8, "centre_eV": -2.28, "lower_mark_eV": -4.5, "upper_mark_eV": -0.7}, "Ir 5d": {"electrons_per_atom": 8.1, "centre_eV": -3.28, "lower_mark_eV": -5.6, "upper_mark_eV": -0.6}}, "states_at_the_fermi_level_per_eV_per_atom": 0.38, "mean_states_per_eV_per_atom_in_ranges_from_the_fermi_level": {"−1.5 to 0 eV": 1.48, "−0.3 to 0 eV": 0.57, "0 to 0.3 eV": 0.32, "0 to 1.5 eV": 0.72}, "shares_at_the_fermi_level_percent": {"Ni 3d": 41, "Ir 5d": 27, "Fe 3d": 11, "the rest": 22}, "states_at_the_fermi_level_per_eV_per_atom_of_its_element": {"Fe 3d": 0.16, "Ni 3d": 0.31, "Ir 5d": 0.41}}, "ground_state": {"method": "r²SCAN", "program": "our DFT code", "energy_above_hull_meV_per_atom": 25, "magnetic_order": "ferromagnetic"}, "notes_on_the_results": {"notes": ["Within 1.5 eV of the Fermi level the density of states, per eV and atom and averaged over about 0.1 eV, is highest (1.99) at −0.55 eV. Within 1.5 eV of the Fermi level it is lowest (0.29) at +0.15 eV."]}, "run_times": {"this_property": ["Our DFT code, r²SCAN single point with density of states (8 atoms, 504 k-points, 3,120-point k-mesh for the density of states, spin-polarised): 55 s on 16 vCPUs (AMD EPYC)."]}}